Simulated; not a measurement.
{"title": "HBr turning OH into H₂O, on bare anatase TiO₂(101) (after 1 HBr)", "sort": "an anion's removal by an acid", "process": "chemical etching, by neutral molecules or atoms in a vacuum, with no ions, light or solvent", "equation": "*Ti + *OH + HBr(g) → *Ti–Br + H₂O(g)", "notation": "A star marks an atom that is bound to the rest of the solid, a dot a dangling bond, and (g) one molecule or atom in the gas. A cation is written with every halogen that touches it, shared ones included, and without its other anions, so that isn't its valence.", "surface": "bare anatase TiO₂(101). The surface had already been through *Ti + *O + HBr(g) → *Ti–Br + *O–H. Each earlier step gave the lowest such product that a search found, whatever its barrier.", "molecules": ["HBr, hydrogen bromide"], "series": [{"series": "A molecule parts over two of the surface's atoms (the etchant: HBr; the proton's relay: none; the earlier steps: 1 × HBr on one anion; the atoms to which its halves are drawn: a cation and OH)", "what_changes": "the surface and its site", "here": "bare anatase TiO₂(101); Ti and OH"}, {"series": "A molecule parts over two of the surface's atoms (the etchant: HX; the proton's relay: none; the surface: bare anatase TiO₂(101); the earlier steps: 1 × HX on one O; the atoms to which its halves are drawn: Ti and OH)", "what_changes": "the halogen X", "here": "Br"}], "method": {"slab": "The slab was cut from the bulk crystal, with 4 corrugated layers, of which the lowest is held. Its back is bare and relaxed. For this record DFT relaxed all but the 36 held atoms of the slab's 146 (Ti₄₈HO₉₆Br), in a periodic cell of 11.33 by 10.25 Å at 90° (1.16 nm²) that is 30 Å high. The cell's sides and the held atoms' places were set beforehand, with our DFT code, another plane-wave PAW code.", "dft": "Plane-wave PAW DFT in VASP 6.6.1, with a cutoff of 500 eV, the Γ point alone, Gaussian smearing of 0.01 eV and a dipole correction. Each gas is one molecule in a box, at the same cutoff. The PAW datasets are VASP's Br_GW, H_GW, O_GW_new and Ti_sv_GW, whose projectors are applied in real space on slabs. Structures were converged on r²SCAN+rVV10's own forces, to 0.03 eV/Å unless a doubt says otherwise, by our optimiser, in which a learned potential only chooses the next point. Each energy is then a single point from a fresh start, with its total moment held at a whole number. Where a closed shell on a slab had orbitals that polarise easily, or a narrow gap, a start with opposed moments was tried too, and a triplet if that won, if the gap was narrow or, in r²SCAN+rVV10, if one atom had filled and empty levels close together. A molecule with a small gap was tried at other total moments. Other methods began from r²SCAN+rVV10's moments, and on a slab kept an open shell's total. The lowest state is given, and that search can miss a lower one. The values in HSE06-D3(BJ), rev-vdW-DF2 and RPBE are such single points on r²SCAN+rVV10's structures, and not those methods' own minima or saddles. RPBE has no dispersion term, so can put a state that dispersion binds, as it does a large adsorbed molecule, far too high. Short launches in RPBE start each run, seed its spins, and print the charges of r²SCAN+rVV10's orbitals, which they then hold still. Their energies and forces, of which VASP can warn, aren't used. HSE06's exact exchange is on VASP's coarser grid (PRECFOCK = Fast), which by an estimate puts about 1% of such cases off by 0.02 to 0.05 eV, or over 10% of a small value.", "search": "Paths were searched with the potential PET-MAD (PET-MAD-S 1.6, learned from r²SCAN without spin), with D3(BJ) added. From 2 choices of reacting atoms it relaxed 96 poses with the bonds half made, tried to climb from 2 of them to saddles, and drove the bonds from 10 other starts, and found 6 paths, repeats included. 3 of the lowest paths were then tried in DFT. The record gives one that runs downhill from the gas if there is one, and otherwise the lowest, preferring those without side reactions. Each saddle has a negative curvature in DFT, and was followed down on both sides. A lower path, or another reaction altogether, may exist. Any barrier between the gas and the path's start wasn't searched for in DFT. Beside those counts, a second search from 24 new starts, with another learned potential, offered DFT two further paths. The lowest product was also sought by a second search, from new starts.", "zero_point_terms": "They are harmonic, from the vibrations of 14 atoms at and around the reacting bonds, with all the others held. DFT's are from central differences of 0.03 Å, which soften the turning of an X–H, so that a free H₂'s or HF's reads up to about 200i cm⁻¹. "}, "known_errors": ["This sort of step hasn't been checked against measurements. Where 17 saddles from the same search were set against experiments, mostly for small molecules on silicon and metals, r²SCAN+rVV10's energy from the gas was off by 0.38 eV on average (70% of their mean size), and too low in 16. These checks, and any counts of repeated searches, are from calculations in our DFT code, another code. The quickest 26 of 28 steps that were searched afresh in both codes had the same sort of outcome, though in one a search found only a part of the path. Their r²SCAN+rVV10 barriers and other energies differed by a mean 0.018 eV (under 2%), and by at most 0.05 eV but for two reaction energies (0.13 and 0.28 eV), whose searches probably found different products. The other 2 weren't compared.", "In a random 44 steps with a whole barrier, a harder search from another seed moved that by a mean 0.04 eV (3%), and lowered no highest saddle by over 0.05 eV, but in two it found only a barrier 0.3 or 0.5 eV (5 or 48%) higher. Of eight with a partial or stray path, it lowered one by 1.05 eV (75% of those barriers' mean). Of 11 with no barrier, it gave a saddle in one. ", "Energies are electronic ones, extrapolated to no smearing, with no zero-point, thermal or entropy terms and no spin–orbit coupling. They hold for this slab and coverage, and the slab's size wasn't varied for this case.", "A surface that earlier steps prepared may not be in its lowest form. "], "doubts": ["Some of these results are doubtful; see the notes after them."], "reacting_bonds": {"mechanism_searched": "The molecule's Br goes to Ti. Its H goes to OH, which leaves as H₂O.", "site_and_mechanism": "over two bonded atoms", "bonds_to_form": ["Ti133–Br147", "O139–H148"], "bonds_to_break": ["Br147–H148"], "bonds_free_to_break_or_stay": ["O139–Ti115", "O139–Ti133"]}, "outcome": "One saddle was found on the path. The step's largest rise is from the adsorbed complex to the products apart. Once what leaves is taken away, Br147 moves by 2.5 Å and bonds to Ti115. No path with both motions was calculated, and one may rise higher.", "values": [{"quantity": "barrier", "definition": "The energy of the saddle less that of the adsorbed complex. The path itself starts 0.31 eV above the latter, and no barrier between those two was calculated.", "eV": {"r²SCAN+rVV10": 0.58, "HSE06-D3(BJ)": 0.58, "rev-vdW-DF2": 0.56, "RPBE": 0.51}, "agreement": "The slab's 3 methods with dispersion span 0.02 eV, or 3% of r²SCAN+rVV10's value.", "zero_point_term_to_add_eV": {"r²SCAN+rVV10": -0.02}}, {"quantity": "saddle's energy from the gas", "definition": "The energy of the saddle less that of the reactants apart. It's negative where the saddle lies below the gas's level.", "eV": {"r²SCAN+rVV10": -0.19, "HSE06-D3(BJ)": -0.22, "rev-vdW-DF2": -0.12, "RPBE": 0.4}, "agreement": "The slab's 3 methods with dispersion agree on the sign, and span 0.10 eV, or 53% of r²SCAN+rVV10's value. RPBE, without dispersion, has the opposite sign to r²SCAN+rVV10.", "zero_point_term_to_add_eV": {"r²SCAN+rVV10": 0.0}}, {"quantity": "reverse barrier", "definition": "The energy of the saddle less that of the path's end.", "eV": {"r²SCAN+rVV10": 0.55, "HSE06-D3(BJ)": 0.6, "rev-vdW-DF2": 0.5, "RPBE": 0.49}, "agreement": "The slab's 3 methods with dispersion span 0.10 eV, or 18% of r²SCAN+rVV10's value.", "zero_point_term_to_add_eV": {"r²SCAN+rVV10": -0.16}}, {"quantity": "largest rise", "definition": "Each method's own largest rise from one state to a later one, between the reactants and the products, among the states that it calculated. In r²SCAN+rVV10 it's from the adsorbed complex to the products apart.", "eV": {"r²SCAN+rVV10": 0.85, "HSE06-D3(BJ)": 0.71, "rev-vdW-DF2": 0.72, "RPBE": 0.51}, "agreement": "The slab's 3 methods with dispersion span 0.14 eV, or 16% of r²SCAN+rVV10's value.", "zero_point_term_to_add_eV": {"r²SCAN+rVV10": 0.05}}, {"quantity": "adsorption energy", "definition": "The energy of the adsorbed complex less that of the reactants apart. It's negative where the gas binds, before it reacts. Only places near the reacting sites were searched.", "eV": {"r²SCAN+rVV10": -0.77, "HSE06-D3(BJ)": -0.8, "rev-vdW-DF2": -0.68, "RPBE": -0.1}, "agreement": "The slab's 3 methods with dispersion agree on the sign, and span 0.12 eV, or 16% of r²SCAN+rVV10's value. RPBE, without dispersion, has the same sign as r²SCAN+rVV10.", "zero_point_term_to_add_eV": {"r²SCAN+rVV10": 0.02}}, {"quantity": "reaction energy", "definition": "The energy of the products apart less that of the reactants apart. It's negative where the step releases energy. The surface after was relaxed from this path's end, and may not be in its lowest form.", "eV": {"r²SCAN+rVV10": 0.08, "HSE06-D3(BJ)": -0.11, "rev-vdW-DF2": 0.05, "RPBE": 0.11}, "agreement": "The slab's 3 methods with dispersion disagree on the sign, and span 0.19 eV. RPBE, without dispersion, has the same sign as r²SCAN+rVV10.", "zero_point_term_to_add_eV": {"r²SCAN+rVV10": 0.07}}, {"quantity": "reaction energy before anything leaves", "definition": "The energy of the path's end less that of the reactants apart.", "eV": {"r²SCAN+rVV10": -0.73, "HSE06-D3(BJ)": -0.82, "rev-vdW-DF2": -0.62, "RPBE": -0.09}, "agreement": "The slab's 3 methods with dispersion agree on the sign, and span 0.20 eV, or 27% of r²SCAN+rVV10's value. RPBE, without dispersion, has the same sign as r²SCAN+rVV10.", "zero_point_term_to_add_eV": {"r²SCAN+rVV10": 0.16}}, {"quantity": "desorption energy of what leaves", "definition": "The energy of the products apart less that of the path's end. It includes the surface's relaxation afterwards, and no barrier to it was searched for.", "eV": {"r²SCAN+rVV10": 0.82, "HSE06-D3(BJ)": 0.71, "rev-vdW-DF2": 0.66, "RPBE": 0.19}, "agreement": "The slab's 3 methods with dispersion agree on the sign, and span 0.16 eV, or 20% of r²SCAN+rVV10's value. RPBE, without dispersion, has the same sign as r²SCAN+rVV10.", "zero_point_term_to_add_eV": {"r²SCAN+rVV10": -0.09}}], "rate_constants": {"about": "log₁₀ of rates in s⁻¹ over one saddle at one site, by harmonic transition-state theory. Each takes its method's energies, and r²SCAN+rVV10's quantum vibrations of the atoms that the zero-point terms cover, with those under 50 cm⁻¹ raised to that. The spread is that of the methods with dispersion. It isn't the whole error, since tunnelling, other paths, anharmonic motion and the other atoms' entropy are left out. None is given where a barrier is too low for the theory, or from a molecule that the method binds by under 3kT. They haven't been checked against measurements, and aren't rates of growth or etching.", "tables": [{"of": "From the gas over the saddle. It's for a free site and an ideal gas at 1 Torr, and holds while adsorbed molecules mostly desorb again. None is given where they would mostly fill the site. The products lie above this saddle, so the whole step can be far slower.", "rates": [{"celsius": 250, "log10_per_second": {"r²SCAN+rVV10": 4.4, "HSE06-D3(BJ)": 4.7, "rev-vdW-DF2": 3.7, "RPBE": -1.3}, "spread_in_decades": 1.0}, {"celsius": 600, "log10_per_second": {"r²SCAN+rVV10": 3.8, "HSE06-D3(BJ)": 4.0, "rev-vdW-DF2": 3.4, "RPBE": 0.4}, "spread_in_decades": 0.6}]}, {"of": "From the adsorbed complex over the saddle. The molecule can desorb instead, so this doesn't rank gases by how readily they react. The products lie above this saddle, so the whole step can be far slower.", "rates": [{"celsius": 25, "log10_per_second": {"r²SCAN+rVV10": 3.3, "HSE06-D3(BJ)": 3.4, "rev-vdW-DF2": 3.8, "RPBE": 4.6}, "spread_in_decades": 0.5}, {"celsius": 250, "log10_per_second": {"r²SCAN+rVV10": 7.5, "HSE06-D3(BJ)": 7.6, "rev-vdW-DF2": 7.8, "RPBE": null}, "spread_in_decades": 0.3}, {"celsius": 600, "log10_per_second": {"r²SCAN+rVV10": 9.8, "HSE06-D3(BJ)": 9.8, "rev-vdW-DF2": 9.9, "RPBE": null}, "spread_in_decades": 0.1}]}, {"of": "Backwards from the path's end over the saddle. The molecule can desorb instead, so this doesn't rank gases by how readily they react.", "rates": [{"celsius": 25, "log10_per_second": {"r²SCAN+rVV10": 6.1, "HSE06-D3(BJ)": 5.1, "rev-vdW-DF2": 6.9, "RPBE": 6.9}, "spread_in_decades": 1.8}, {"celsius": 250, "log10_per_second": {"r²SCAN+rVV10": 9.0, "HSE06-D3(BJ)": 8.5, "rev-vdW-DF2": 9.5, "RPBE": null}, "spread_in_decades": 1.0}, {"celsius": 600, "log10_per_second": {"r²SCAN+rVV10": 10.6, "HSE06-D3(BJ)": 10.3, "rev-vdW-DF2": 10.9, "RPBE": null}, "spread_in_decades": 0.6}]}]}, "notes": ["A separate search over sites and conformers found no product of this equation alone that lies more than 0.05 eV below this path's."], "states": {"about": "All of these are r²SCAN+rVV10's, unless a key names another method. An atom's number is its place in the cell, and a bonded neighbour is any atom within about 1.3 times the sum of the covalent radii, which at a saddle can be a mere contact. Energies count from the surface before the step, with any arriving gas far away. An imaginary wavenumber is from DFT's curvature along a direction that the optimiser's model gave, so its size is roughly a lower limit. Stiff vibrations are the harmonic ones above 1300 cm⁻¹, of the atoms around the reacting bonds alone. A slab's gap and edges are those of the whole thin slab at its k-points, surface states and underside included, so they aren't the material's own. Where a molecule has no bound empty level, its LUMO is a state of its box. The dipole is the whole cell's, and is positive where its positive end is on top. Bader's charges are from VASP's smooth valence density, in basins that critic2 found, and in tests lay up to 0.23 e from those of our DFT code (about 6% of Si's, and 10% of H's). ", "in_order": [{"state": "the surface before the step", "is": "a minimum", "lengths_Å": {"O139–Ti115": 2.05, "O139–Ti133": 1.96}, "stiff_vibrations_per_cm": [3468], "bonded_neighbours_Å": {"Ti115": "O121 1.89, O103 1.91, O129 1.92, O122 1.94, O139 2.05, O109 2.10", "Ti133": "O109 1.76, O123 1.93, O127 1.93, O128 1.96, O139 1.96", "O139": "H146 0.98, Ti133 1.96, Ti115 2.05"}, "bader_charges_e": {"Ti115": 2.34, "Ti133": 2.3, "O139": -1.27}, "gap_eV": {"r²SCAN+rVV10": 2.0, "HSE06-D3(BJ)": 2.87}, "band_edges_from_the_vacuum_eV": {"r²SCAN+rVV10": {"highest_filled": -7.3, "lowest_empty": -5.3}, "HSE06-D3(BJ)": {"highest_filled": -7.79, "lowest_empty": -4.92}}, "dipole_e_Å": -0.21}, {"state": "the arriving gas", "is": "a molecule of HBr", "lengths_Å": {"Br147–H148": 1.42}, "stiff_vibrations_per_cm": [2650], "bonded_neighbours_Å": {"Br147": "H148 1.42", "H148": "Br147 1.42"}, "bader_charges_e": {"Br147": -0.13, "H148": 0.13}, "homo_lumo_gap_eV": {"r²SCAN+rVV10": 6.77, "HSE06-D3(BJ)": 7.31}}, {"state": "the adsorbed complex", "is": "a minimum off the path, the lowest that was found with the gas whole, which may lie at another site", "energy_eV": -0.77, "lengths_Å": {"Br147–H148": 1.55, "Br147–Ti135": 2.78, "H148–Br145": 1.93}, "stiff_vibrations_per_cm": [1407, 3519], "bonded_neighbours_Å": {"Ti135": "O141 1.83, O111 1.85, O131 1.95, O129 1.96, O122 2.08, Br147 2.78", "Br145": "Ti138 2.66", "Br147": "H148 1.55, Ti135 2.78", "H148": "Br147 1.55"}, "bader_charges_e": {"Ti135": 2.29, "Br145": -0.54, "Br147": -0.34, "H148": 0.28, "sum over the atoms from the gas": -0.07}, "gap_eV": {"r²SCAN+rVV10": 2.27, "HSE06-D3(BJ)": 3.12}, "dipole_e_Å": -0.23, "other_bonds_since_the_reactants": "Ti135–Br147 formed"}, {"state": "the path's start", "is": "a minimum", "energy_eV": -0.46, "lengths_Å": {"Ti133–Br147": 3.01, "O139–H148": 2.97, "Br147–H148": 1.43, "O139–Ti115": 2.03, "O139–Ti133": 1.98}}, {"state": "the saddle", "is": "a saddle", "energy_eV": -0.19, "lengths_Å": {"Ti133–Br147": 2.81, "O139–H148": 1.43, "Br147–H148": 1.56, "O139–Ti115": 2.08, "O139–Ti133": 2.16}, "angles_deg": {"H148–Br147–Ti133": 57, "O139–Ti133–Br147": 70, "Br147–H148–O139": 149, "Ti115–O139–H148": 160, "Ti133–O139–H148": 80}, "imaginary_wavenumber_per_cm": 472, "stiff_vibrations_per_cm": [1390, 3358], "bonded_neighbours_Å": {"Ti115": "O103 1.89, O121 1.90, O122 1.92, O129 1.95, O109 2.04, O139 2.08", "Ti133": "O109 1.81, O123 1.87, O127 1.91, O128 1.97, O139 2.16, Br147 2.81", "O139": "H146 0.99, Ti115 2.08, Ti133 2.16", "Br147": "H148 1.56, Ti133 2.81", "H148": "Br147 1.56"}, "bader_charges_e": {"Ti115": 2.35, "Ti133": 2.29, "O139": -1.28, "Br147": -0.36, "H148": 0.36}, "gap_eV": {"r²SCAN+rVV10": 2.01, "HSE06-D3(BJ)": 2.88}, "dipole_e_Å": -0.3}, {"state": "the path's end", "is": "a minimum", "energy_eV": -0.73, "lengths_Å": {"Ti133–Br147": 2.45, "O139–H148": 0.97, "Br147–H148": 2.86, "O139–Ti115": 2.17, "O139–Ti133": 2.42}, "stiff_vibrations_per_cm": [1597, 2919, 3685], "bonded_neighbours_Å": {"Ti115": "O103 1.84, O121 1.90, O122 1.93, O109 1.93, O129 2.00, O139 2.17", "Ti133": "O123 1.84, O127 1.90, O109 1.95, O128 2.00, O139 2.42, Br147 2.45", "O139": "H148 0.97, H146 1.01, Ti115 2.17, Ti133 2.42", "Br147": "Ti133 2.45", "H148": "O139 0.97"}, "bader_charges_e": {"Ti115": 2.33, "Ti133": 2.24, "O139": -1.35, "Br147": -0.53, "H148": 0.69}, "gap_eV": {"r²SCAN+rVV10": 1.93, "HSE06-D3(BJ)": 2.83}, "dipole_e_Å": -0.39}, {"state": "the surface after the step", "is": "a minimum", "lengths_Å": {"Ti133–Br147": 2.46}, "bonded_neighbours_Å": {"Ti115": "O103 1.86, O121 1.87, O129 1.93, O122 1.94, O109 2.04, Br147 2.79", "Ti133": "O109 1.78, O123 1.89, O127 1.92, O128 1.97, Br147 2.46", "Br147": "Ti133 2.46, Ti115 2.79"}, "bader_charges_e": {"Ti115": 2.29, "Ti133": 2.22, "Br147": -0.53}, "gap_eV": {"r²SCAN+rVV10": 1.86, "HSE06-D3(BJ)": 2.71}, "band_edges_from_the_vacuum_eV": {"r²SCAN+rVV10": {"highest_filled": -7.3, "lowest_empty": -5.44}, "HSE06-D3(BJ)": {"highest_filled": -7.77, "lowest_empty": -5.06}}, "dipole_e_Å": -0.3, "other_bonds_since_the_reactants": "Ti115–Br147 formed"}, {"state": "the leaving gas", "is": "a molecule of H₂O", "lengths_Å": {"O139–H148": 0.96}, "stiff_vibrations_per_cm": [1630, 3778, 3881], "bonded_neighbours_Å": {"O139": "H146 0.96, H148 0.96", "H148": "O139 0.96"}, "bader_charges_e": {"O139": -1.22, "H148": 0.61}, "homo_lumo_gap_eV": {"r²SCAN+rVV10": 7.2, "HSE06-D3(BJ)": 7.96}}]}, "structures": {"about": "Positions in Å of the reacting groups and the atoms that hold them, with the vacuum along +z. The minima and saddles are r²SCAN+rVV10's. The slab is periodic in its plane, so two bonded atoms may be printed a cell apart.", "the path's start": "O103 1.90 4.24 15.33; O109 1.92 2.02 16.48; Ti115 1.85 3.97 17.22; O121 0.00 4.27 17.33; O122 3.77 4.23 17.37; O123 1.88 -0.85 17.39; O127 -0.02 0.59 18.10; O128 3.77 0.58 18.13; O129 1.92 5.72 18.03; Ti133 1.86 1.00 17.94; O139 1.79 2.76 18.85; H146 1.22 3.14 19.55; Br147 1.80 -0.02 20.77; H148 2.44 1.15 21.27", "the saddle": "O103 1.90 4.26 15.34; O109 1.89 2.05 16.52; Ti115 1.88 3.98 17.21; O121 0.00 4.26 17.35; O122 3.77 4.22 17.39; O123 1.87 -0.85 17.36; O127 -0.03 0.59 18.12; O128 3.78 0.60 18.05; O129 1.92 5.74 18.04; Ti133 1.84 0.93 17.95; O139 1.76 2.84 18.95; H146 0.99 3.22 19.42; Br147 2.14 0.60 20.72; H148 2.16 2.00 20.03", "the path's end": "O103 1.91 4.30 15.33; O109 1.88 2.14 16.64; Ti115 1.88 4.00 17.14; O121 0.01 4.26 17.39; O122 3.77 4.25 17.42; O123 1.87 -0.84 17.37; O127 -0.06 0.61 18.08; O128 3.81 0.61 18.02; O129 1.92 5.79 18.04; Ti133 1.83 0.85 18.10; O139 1.85 3.05 19.09; H146 1.14 3.49 19.66; Br147 1.96 0.36 20.50; H148 2.65 3.01 19.65"}, "notes_on_the_results": {"doubts": ["In the adsorbed complex, from which the barrier counts, the gas is bonded to Ti135 and not to the reacting site. It binds there by 0.77 eV in r²SCAN+rVV10, so much of that value may be its release, and not the reaction's own barrier."]}, "run_times": ["search for the lowest product with the learned potential PET-MAD and D3(BJ), 2 runs (146 to 148 atoms): 407 to 514 s each on 16 vCPUs (AMD EPYC).", "r²SCAN+rVV10 relaxation in VASP, with the learned potential PET-MAD choosing the steps (144 atoms): 2,003 s on 16 vCPUs (AMD EPYC).", "r²SCAN+rVV10 single point in VASP, after a rough start in RPBE, 15 runs (144 to 148 atoms): 416 to 767 s each on 32 vCPUs (AMD EPYC, Intel Xeon).", "r²SCAN+rVV10 relaxation of a molecule in VASP, with the learned potential PET-MAD choosing the steps, 2 runs (2 to 3 atoms): 61 to 66 s each on 8 vCPUs (AMD EPYC, Intel Xeon).", "r²SCAN+rVV10 single point of a molecule in VASP, after a rough start in RPBE, 2 runs (2 to 3 atoms): 95 to 102 s each on 8 vCPUs (AMD EPYC, Intel Xeon).", "r²SCAN+rVV10 relaxation in VASP, with the learned potential PET-MAD choosing the steps, 11 runs (145 to 148 atoms): 866 to 1,971 s each on 32 vCPUs (AMD EPYC, Intel Xeon).", "relaxations with the learned potential PET-MAD and D3(BJ), 2 runs (145 to 146 atoms): 410 to 627 s each on 8 vCPUs (AMD EPYC).", "search for the step's paths with the learned potential PET-MAD and D3(BJ) (148 atoms): 4,087 s on 16 vCPUs (AMD EPYC).", "starts for a second search with the learned potential PET-MAD and D3(BJ) (148 atoms): 641 s on 8 vCPUs (AMD EPYC).", "searches for saddles and their ends with a learned potential, and not DFT (148 atoms): 34 s on one shared H100.", "single points on a second search's paths with the learned potential PET-MAD and D3(BJ) (148 atoms): 224 s on 4 vCPUs (AMD EPYC).", "r²SCAN+rVV10 search for saddles and their ends in VASP, with the learned potential PET-MAD choosing the steps (148 atoms): 8,446 s on 32 vCPUs (Intel Xeon).", "first guesses at the step's saddles with the learned potential PET-MAD and D3(BJ) (148 atoms): 538 s on 16 vCPUs (AMD EPYC).", "relaxations with a learned potential, and not DFT (145 atoms): 28 s on one shared H100.", "checks of the proposed structures with the learned potential PET-MAD and D3(BJ) (148 atoms): 84 s on 8 vCPUs (AMD EPYC).", "rev-vdW-DF2 single point of a molecule in VASP, after a rough start in RPBE, 2 runs (2 to 3 atoms): 32 to 43 s each on 8 vCPUs (AMD EPYC).", "RPBE single point of a molecule in VASP, after a rough start in RPBE, 2 runs (2 to 3 atoms): 15 to 17 s each on 8 vCPUs (AMD EPYC, Intel Xeon).", "HSE06-D3(BJ) single point of a molecule in VASP, after a rough start in RPBE, 2 runs (2 to 3 atoms): 23 to 25 s each on 8 vCPUs (AMD EPYC, Intel Xeon).", "rev-vdW-DF2 single point in VASP, after a rough start in RPBE, 5 runs (145 to 148 atoms): 419 to 1,206 s each on 16 vCPUs (AMD EPYC, Intel Xeon).", "RPBE single point in VASP, after a rough start in RPBE, 5 runs (145 to 148 atoms): 378 to 1,368 s each on 16 vCPUs (AMD EPYC, Intel Xeon).", "HSE06-D3(BJ) single point in VASP, after a rough start in RPBE, 5 runs (145 to 148 atoms): 2,415 to 3,711 s each on 32 vCPUs (AMD EPYC).", "r²SCAN+rVV10 force constants by finite differences in VASP, 5 runs (145 to 148 atoms): 8,010 to 17,864 s each on 32 vCPUs (AMD EPYC, Intel Xeon).", "r²SCAN+rVV10 force constants by finite differences in VASP, 2 runs (2 to 3 atoms): 238 to 480 s each on 8 vCPUs (AMD EPYC)."]}